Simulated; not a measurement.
{"formula": "La2Pd5Au5", "space_group": "Pmmm", "property": "optical response and colour of a metal", "method": {"name": "r²SCAN", "program": "dft", "known_error": "In our tests on 21 metals, its reflectance near 633 nm missed the measured one by 4 percentage points in the median, but by 19 to 28 in copper, TiN and AuAl₂, and in an earlier test by 38 in VN."}, "notes": ["The spectrum is that of independent particles, without local fields or spin–orbit coupling. The free electrons' damping isn't calculated, but taken as 0.1 eV. The transitions between bands are smeared by 0.1 eV, and their lifetimes, which would smooth peaks and dips, are left out.", "A reflectance is a flat surface's at normal incidence, and the colour is that of its mirror reflection in daylight. They and ε are means over polarisations. The film is free-standing and has that mean ε, and the sunlight is AM1.5G. The sphere is far smaller than the wavelength, and a value for a range is a mean over photon energy.", "r²SCAN puts the filled d bands of Au too high, so any transitions from them begin too low, in a true metal by some tenths of an eV. r²SCAN misplaces the f levels of La, so the transitions from or to them are unreliable.", "The lowest plasmon is taken as the first energy at which ε₁ rises through zero with an ε₂ under 2, or under 5 if that zero is sharp. The strongest peak of energy loss can lie far higher. Over 8 eV ε₁ often grazes zero, so the plasmon can be many eV wide, and another zero could have counted. Its energy hasn't been tested against measurement."], "structure": {"cell": {"a": 4.562, "b": 5.466, "c": 9.45}, "sites": [["La", "1a", 0, 0, 0], ["La", "1g", 0, 0.5, 0.5], ["Pd", "1d", 0.5, 0, 0.5], ["Pd", "2q", 0, 0, 0.337], ["Pd", "2r", 0, 0.5, 0.166], ["Au", "1f", 0.5, 0.5, 0], ["Au", "4v", 0.5, 0.2494, 0.2531]], "relaxed_in": "r²SCAN", "starting_structure": "a calculated one from the Open Quantum Materials Database"}, "values": {"unscreened_plasma_energy_of_free_electrons_eV": 4.14, "least_unscreened_plasma_energy_over_polarisations_eV": 3.9, "polarisation_of_plasmon_and_onset": "none, as they are those of the mean ε", "lowest_plasmon_eV": 23.54, "interband_onset_eV": null, "reflectance_percent": {"450 nm": 59, "550 nm": 60, "633 nm": 61, "650 nm": 61}, "permittivity_at_633_nm": {"ε1": -5.0, "ε2": 22}, "interband_ε2": {"0.5 eV": 30, "0.75 eV": 50, "1 eV": 41, "1.25 eV": 33, "1.5 eV": 29, "2 eV": 22, "3 eV": 9.3, "5 eV": 5.6}, "plasmonic_quality_−ε1/ε2_at_633_nm": 0.22, "colour_CIELAB": {"L*": 82, "a*": 0, "b*": 2, "C*": 2}, "sunlight_absorbed_by_an_opaque_piece_percent": 39, "daylight_through_a_10_nm_film_percent": 23, "width_of_hyperbolic_range_eV": 0.0, "absorption_of_a_small_sphere_in_water_um2_per_um3": {"400 to 700 nm": 18, "700 to 1350 nm": 4.5}, "mean_interband_ε2_from_800_to_2500_nm": 38}, "ground_state": {"method": "r²SCAN", "program": "dft", "energy_above_hull_meV_per_atom": 25, "magnetic_order": "none"}, "notes_on_the_results": {"notes": ["The free electrons' plasma energy is 4.14 eV (4.3 along a, 4.2 along b and 3.9 along c). The mean ε₁ first rises through zero at 0.59 eV, but with an ε₂ of 44 that is too damped to count as a plasmon. The lowest zero that is sharp, or has little loss, is the plasmon at 23.54 eV.", "Up to 8 eV, the mean ε₂ of the transitions between bands has a local peak of 50 at 0.8 eV. It is already over 1 at 0.3 eV, the lowest energy that is looked at, so no onset is given. A clear window, in which it stays under 1 just above the plasmon, is looked for only where the plasmon lies under 5 eV.", "At 633 nm, by axis, ε is −14 + 20i along a, 1.5 + 23i along b and −2.8 + 24i along c. Depending on the polarisation, it reflects 69% along a, 55% along b and 59% along c, a contrast of 14 points.", "The absorption of a small sphere of it in water has no strong, clear peak between 0.5 and 5 eV, but rises to 84 μm² per μm³ by 5 eV. The sphere's plasmon needs ε₁ near −3.5 and a small ε₂.", "From 5.97 eV to 8 eV, the highest that is looked at, ε₁ is negative for one polarisation and positive for another, and that is the widest of several such stretches. But to count as hyperbolic it has to be larger in size than ε₂ in both, and no such range is 0.05 eV wide. Within that stretch it comes nearest at 6.84 eV, where ε is 0.66 + 3.3i along a, −1.1 + 4.0i along b and −0.37 + 4.1i along c."]}, "run_times": {"this_property": ["r²SCAN single point with independent-particle optics (12 atoms, 252 k-points, 126-point k-mesh for the optics, 221 bands, k·p interpolation between the k-points): 4.5 min on 4 vCPUs (Intel Xeon)."]}}